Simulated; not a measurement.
{"formula": "Sr2PdO3", "space_group": "Immm", "property": "spin–orbit splittings at the band edges", "method": {"name": "r²SCAN with spin–orbit coupling", "program": "dft", "known_error": "In our tests on 11 semiconductors with no atom heavier than tellurium, r²SCAN's split-off energies were typically 5% under the measured ones (in Carrier and Wei, arXiv:cond-mat/0403409), while its gaps are usually too narrow, and its spin splittings have had only one test against measurement (Sakano et al., arXiv:1205.3005)."}, "notes": ["The bands, and so the gap, were made self-consistent with spin–orbit coupling, with no atom moved.", "The crystal has an inversion, which with time reversal keeps every level twofold, so no band's spins are split.", "Coordinates of k are in the reciprocal axes of the conventional cell."], "caution": "The crystal's structure or ground state is in some doubt; see the notes after the results.", "structure": {"cell": {"a": 3.534, "b": 4, "c": 12.796}, "sites": [["Sr", "4i", 0, 0, 0.353], ["Pd", "2a", 0, 0, 0], ["O", "2d", 0.5, 0, 0.5], ["O", "4i", 0, 0, 0.1602]], "relaxed_in": "r²SCAN", "starting_structure": "a measured one from the Crystallography Open Database"}, "values": {"r²SCAN_gap_without_the_coupling_eV": 0.58, "r²SCAN_gap_with_the_coupling_eV": 0.57, "valence_top_at": "near k = (0, 0.5, 0.49)", "conduction_bottom_at": "Γ", "valence_spin_splitting_meV": 0, "valence_spin_splitting_coefficient_α_eV_Å": 0, "conduction_spin_splitting_meV": 0, "conduction_spin_splitting_coefficient_α_eV_Å": 0}, "ground_state": {"method": "r²SCAN", "program": "dft", "energy_above_hull_meV_per_atom": 0, "magnetic_order": "none"}, "notes_on_the_results": {"notes": ["Without the coupling, neither edge is a threefold level that lies clear of the other bands, so no split-off energy is given.", "The remaining notes are on the crystal's structure and ground state.", "In our tests on compounds of Rh, Ir, Pd, Pt or Au with oxygen or a halogen, so narrow a gap in r²SCAN was typically 45 to 65% narrower than HSE06's, which may itself be too wide."]}, "run_times": {"this_property": ["r²SCAN+SOC single point with band energies (6 atoms, 200 k-points, with a search for the band edges): 38 s on 16 vCPUs (AMD EPYC)."]}}